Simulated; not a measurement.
{"formula": "C5H15NO6P2", "space_group": "P-1", "property": "orbital make-up of the electronic states", "method": {"name": "r²SCAN+rVV10, with Löwdin's projections of the states", "program": "our DFT code", "known_error": "In our tests on 61 crystals, our DFT code and VASP agreed within 0.05 eV on a centre and 1 point on a share nine times in ten, but another choice of orbitals often changes a share by 10 to 60% of itself, and typically moves a centre by 0.1 eV, or by 0.3 for an early metal's d and 0.7 for a metal's p."}, "notes": ["Our DFT code projects the states on free atoms' orbitals, made orthogonal by Löwdin's method, and our own script averages over energy, so counts and shares are approximate.", "A shell's centre is the mean energy of the middle 80% of its filled states, over all its element's atoms, and its marks are the means around their 10% and 90% points. Its count includes its share of the bonds, so a formally empty shell has one too.", "Energies are from the valence-band top, and states are counted down to −12 eV. A shell may have gaps between its marks, so its centre is a mean and needn't be a level. Weight in a distant band can pull a mark far out, and the centre too.", "The shares of the highest filled and the lowest empty state are means over any states that are degenerate with them. Those within 0.3 eV can differ, since a flatter band nearby can outweigh that state.", "The remaining notes are on the crystal's structure and ground state.", "In a crystal of molecules, the gap in r²SCAN+rVV10 was typically 35 to 45% narrower than by G₀W₀ in our tests."], "caution": "Some of these results are doubtful; see the notes after them.", "structure": {"cell": {"a": 7.379, "b": 7.557, "c": 10.25, "alpha": 83.06, "beta": 76.82, "gamma": 61}, "sites": [["C", "2i", 0.0869, 0.4959, 0.2866], ["C", "2i", 0.277, 0.2956, 0.0717], ["C", "2i", 0.2794, 0.0592, 0.3393], ["C", "2i", 0.2963, 0.3517, 0.203], ["C", "2i", 0.368, 0.9728, 0.7797], ["H", "2i", -0.0311, 0.4444, 0.3001], ["H", "2i", 0.029, 0.6414, 0.234], ["H", "2i", 0.1062, 0.5206, 0.3842], ["H", "2i", 0.1578, 0.8301, 0.0456], ["H", "2i", 0.1626, 0.1447, 0.4253], ["H", "2i", 0.1853, 0.2142, 0.0866], ["H", "2i", 0.1965, 0.4354, 0.0167], ["H", "2i", 0.2355, 0.741, 0.5759], ["H", "2i", 0.1961, 0.0608, 0.2634], ["H", "2i", 0.2983, 0.0904, 0.7063], ["H", "2i", 0.3686, 0.0455, 0.865], ["H", "2i", 0.399, 0.4219, 0.1818], ["H", "2i", 0.4033, 0.4697, 0.7356], ["H", "2i", 0.4314, 0.208, 0.0086], ["H", "2i", 0.4232, 0.2148, 0.3742], ["P", "2i", 0.1965, 0.855, 0.8285], ["P", "2i", 0.4159, 0.7975, 0.3938], ["O", "2i", 0.0247, 0.9739, 0.1592], ["O", "2i", 0.2427, 0.7385, 0.9642], ["O", "2i", 0.2623, 0.6984, 0.7235], ["O", "2i", 0.2318, 0.7592, 0.4766], ["O", "2i", 0.418, 0.2448, 0.5296], ["O", "2i", 0.5017, 0.3185, 0.7404], ["N", "2i", 0.4105, 0.1641, 0.2869]], "relaxed_in": "r²SCAN+rVV10", "starting_structure": "a measured one from the Crystallography Open Database"}, "values": {"filled_shells": {"C 2p": {"electrons_per_atom": 3.2, "centre_eV": -3.63, "lower_mark_eV": -7.5, "upper_mark_eV": -1.2}, "H 1s": {"electrons_per_atom": 0.6, "centre_eV": -4.75, "lower_mark_eV": -10.1, "upper_mark_eV": -1.7}, "P 3p": {"electrons_per_atom": 1.3, "centre_eV": -4.88, "lower_mark_eV": -8.5, "upper_mark_eV": -2.4}, "O 2p": {"electrons_per_atom": 5.0, "centre_eV": -2.43, "lower_mark_eV": -6.9, "upper_mark_eV": -0.3}, "N 2p": {"electrons_per_atom": 3.3, "centre_eV": -5.87, "lower_mark_eV": -9.3, "upper_mark_eV": -1.8}}, "shares_within_0.3_eV_of_the_valence_band_top_percent": {"O 2p": 82, "C 2p": 10, "H 1s": 2, "N 2p": 2, "P 3p": 1, "the rest": 3}, "shares_within_0.3_eV_of_the_conduction_band_bottom_percent": {"H 1s": 40, "C 2p": 5, "P 3p": 5, "O 2p": 3, "N 2p": 1, "the rest": 46}, "shares_of_the_highest_filled_state_percent": {"O 2p": 92, "C 2p": 4, "H 1s": 1, "N 2p": 1, "P 3p": 1, "the rest": 1}, "shares_of_the_lowest_empty_state_percent": {"H 1s": 42, "C 2p": 4, "P 3p": 3, "O 2p": 3, "N 2p": 1, "the rest": 47}}, "ground_state": {"method": "r²SCAN+rVV10", "program": "our DFT code", "energy_above_hull_meV_per_atom": 87, "magnetic_order": "none"}, "notes_on_the_results": {"notes": ["What a shell has below the lowest energy that is counted, as in the 2s bands of N, O and F, is left out, so its count can be short. That limit may run through a band here, so the marks and centres of H 1s may depend on it.", "The rest of the states lies in shells that aren't named, such as most elements' outer s, or in no orbital, as between the atoms. At the conduction-band bottom it is so large that the named shells are a poor description.", "The remaining notes are on the crystal's structure and ground state.", "Its volume ends 6% smaller than in the measured structure from which it began. The calculation leaves out thermal and zero-point expansion."]}, "run_times": {"this_property": ["Our DFT code, r²SCAN+rVV10 single point with density of states (58 atoms, 48 k-points, 486-point k-mesh for the density of states): 89 s on 16 vCPUs (AMD EPYC)."]}}